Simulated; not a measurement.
{"formula": "Sc8PSe3S3", "space_group": "R-3m", "property": "optical response and colour of a metal", "method": {"name": "r²SCAN", "program": "dft", "known_error": "In our tests on 21 metals, its reflectance near 633 nm missed the measured one by 4 percentage points in the median, but by 19 to 28 in copper, TiN and AuAl₂, and in an earlier test by 38 in VN."}, "notes": ["The spectrum is that of independent particles, without local fields or spin–orbit coupling. The free electrons' damping isn't calculated, but taken as 0.1 eV. The transitions between bands are smeared by 0.1 eV, and their lifetimes, which would smooth peaks and dips, are left out.", "A reflectance is a flat surface's at normal incidence, and the colour is that of its mirror reflection in daylight. They and ε are means over polarisations. The film is free-standing and has that mean ε, and the sunlight is AM1.5G. The sphere is far smaller than the wavelength, and a value for a range is a mean over photon energy. The dip is the lowest clear local minimum from 390 to 750 nm, and its place is only rough.", "The lowest plasmon is taken as the first energy at which ε₁ rises through zero with an ε₂ under 2, or under 5 if that zero is sharp. The strongest peak of energy loss can lie far higher. Over 8 eV ε₁ often grazes zero, so the plasmon can be many eV wide, and another zero could have counted. Its energy hasn't been tested against measurement."], "values": {"unscreened_plasma_energy_of_free_electrons_eV": 2.64, "least_unscreened_plasma_energy_over_polarisations_eV": 1.95, "polarisation_of_plasmon_and_onset": "across c", "lowest_plasmon_eV": 18.4, "interband_onset_eV": null, "reflectance_percent": {"450 nm": 20, "550 nm": 44, "633 nm": 53, "650 nm": 54}, "permittivity_at_633_nm": {"ε1": -4.5, "ε2": 8.6}, "dip_in_reflectance": {"wavelength_nm": 420, "reflectance_percent": 17}, "interband_ε2": {"0.5 eV": 68, "0.75 eV": 30, "1 eV": 22, "1.25 eV": 16, "1.5 eV": 15, "2 eV": 8.0, "3 eV": 3.4, "5 eV": 6.2}, "plasmonic_quality_−ε1/ε2_at_633_nm": 0.52, "colour_CIELAB": {"L*": 72, "a*": 1, "b*": 32, "C*": 32}, "sunlight_absorbed_by_an_opaque_piece_percent": 47, "daylight_through_a_10_nm_film_percent": 55, "width_of_hyperbolic_range_eV": 0.0, "absorption_of_a_small_sphere_in_water_um2_per_um3": {"400 to 700 nm": 31, "700 to 1350 nm": 8.5}, "mean_interband_ε2_from_800_to_2500_nm": 26}, "structure": {"cell": {"a": 7.458, "c": 18.552}, "sites": [["Sc", "6c", 0, 0, 0.2599], ["Sc", "18h", 0.1656, 0.8344, 0.0759], ["P", "3a", 0, 0, 0], ["Se", "9d", 0.5, 0, 0.5], ["S", "9e", 0.5, 0, 0]], "relaxed_in": "r²SCAN", "starting_structure": "a calculated one from the Alexandria database"}, "ground_state": {"method": "r²SCAN", "program": "dft", "energy_above_hull_meV_per_atom": 39, "magnetic_order": "none"}, "notes_on_the_results": {"notes": ["The free electrons' plasma energy is 2.64 eV (2.9 across c and 2.0 along c). The plasmon is given for light polarised across c, where the crystal conducts best. That polarisation's ε₁ first rises through zero at 2.53 eV, but with an ε₂ of 3.7 that is too damped to count as a plasmon. With such a loss a zero counts only if its width is under a fifth of its energy, and this one's width is 1.00 eV. The lowest zero that is sharp, or has little loss, is the plasmon at 18.40 eV.", "Up to 8 eV, the mean ε₂ of the transitions between bands has local peaks of 6.4 at 3.8 eV and 6.8 at 5.9 eV. For light polarised across c, the ε₂ of the transitions between bands is already over 1 at 0.3 eV, the lowest energy that is looked at, so no onset is given. A clear window, in which it stays under 1 just above the plasmon, is looked for only where the plasmon lies under 5 eV.", "At 633 nm, depending on the polarisation, it reflects 51% across c and 58% along c, a contrast of 7 points.", "Between 0.5 and 5 eV, a small sphere of it in water absorbs with its most prominent peak at 2.37 eV, where its cross-section for each volume is 45 μm² per μm³ and ε is −1.3 + 4.3i for the polarisation that absorbs most. The sphere's plasmon needs ε₁ near −3.5 and a small ε₂.", "From 0.67 eV to 1.48 eV, ε₁ is negative for one polarisation and positive for another, and that is the widest of several such stretches. But to count as hyperbolic it has to be larger in size than ε₂ in both, and no such range is 0.05 eV wide. Within that stretch it comes nearest at 1.08 eV, where ε is −21 + 17i across c and 9.7 + 22i along c."]}, "run_times": {"this_property": ["r²SCAN single point with independent-particle optics (15 atoms, 6×6×6 k-mesh, 206 bands, k·p interpolation between the k-points): 2.5 min on 4 vCPUs (Intel Xeon)."]}}